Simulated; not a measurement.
{"material": "Al₀.₅Ga₀.₅N/Al₀.₆₂₅Ga₀.₃₇₅N on Al₀.₉₃₇₅Ga₀.₀₆₂₅N(0001)", "family": "junctions of wurtzite nitrides and oxides", "design": {"substrate": "Al0.9375Ga0.0625N", "face": "0001", "first": "Al0.5Ga0.5N", "second": "Al0.625Ga0.375N"}, "junction": "Al₀.₅Ga₀.₅N/Al₀.₆₂₅Ga₀.₃₇₅N on Al₀.₉₃₇₅Ga₀.₀₆₂₅N(0001)", "substrate": "Al0.9375Ga0.0625N", "face": "0001", "method": "VASP. Each layer is strained to the substrate's lattice and relaxed in r²SCAN+rVV10. Its band edges are HSE06's, plus the shift that spin–orbit coupling gives the valence edge in r²SCAN. A superlattice of the two, relaxed in r²SCAN, lines them up. An alloy's conduction edge is the centre of its lowest unfolded valley.", "check_against_measurements": {"summary": "Against ten measured wurtzite junctions, all with GaN or ZnO as one side, changes in the barrier for holes were worse than predicting none. That comes from ScAlN on GaN, which missed a second-hand value (Jin et al., 2020, as quoted by Lonergan et al., 2026) by 0.79 eV. Our DFT code gives the same barrier within 0.01, and the cause is unchecked. Scandium was left out of these rules after that was seen. The other nine missed by 0.07 on average, where their measured barriers average only 0.11 and none is over 0.25, so they miss the bar too. Of four barriers for electrons, two came out at about half the measured value, and one at over twice it. Larger barriers are unchecked, and the gaps weren't scored.", "properties": {"barrier for electrons": {"bar": "missed, with only four measured junctions against the six needed, which were 0.18 eV off on barriers that average 0.33", "least_change_taken_as_resolved": "0.35 eV"}, "barrier for holes": {"bar": "missed, with an error in a change of 0.25 eV, or 0.09 without one junction with scandium, where predicting no change has 0.17 and the bar is half of that", "least_change_taken_as_resolved": "0.35 eV"}}, "failed": {"barrier for holes, counting one junction with scandium, which was then left out of the family": "an error in a change of 0.25 eV, against a bar of 0.09 and 0.17 for predicting no change"}}, "limits": "The atoms are at rest and the interfaces abrupt. Each layer is taken as coherent and uniform, whether or not it could be grown so. This method's gaps are mostly too small, by up to about 0.3 eV in cubic III–V compounds, 0.5 in cubic II–VI ones and 0.9 in ZnO, so it can close a narrow gap that is really open. On this polar face the layers' polarisation gives them fields. The barriers are the steps at the interfaces, without those. An alloy's small cell can split its top valence bands without any strain, which lifts its valence edge. The small cell also mixes the valleys, so the conduction edge can lie 0.3 eV above the cell's lowest level, and is then uncertain by about 0.1. The line-up is the mean over two cuts of the alloy's cell, of which the first is shown.", "definition": "A barrier is the step in energy that a carrier meets in passing from the first layer into the second, as the mean of the superlattice's two interfaces. For electrons it is the second layer's conduction edge less the first's, and for holes the first layer's valence edge less the second's.", "barriers_eV": {"HSE06": {"electrons": 0.18, "holes": 0.142}, "HSE06 with spin–orbit coupling": {"electrons": 0.18, "holes": 0.143}}, "alignment_as_calculated": "of type I, with both carriers in the first layer, though its smaller barrier is near enough to zero for the method's error to change the type", "fields_along_0001_in_the_superlattices_layers_MV_per_cm": [-1.0, 0.6], "first_layer": {"material": "Al0.5Ga0.5N", "cell": "one special quasirandom structure of 32 atoms", "unstrained_a_by_Vegards_law_A": 3.142, "mean_strain_in_plane_percent": -1.11, "strain_along_growth_axis_percent": 0.71, "mean_tensile_stress_in_plane_GPa": -5.2, "mean_bond_lengths_A": {"Al–N": 1.883, "Ga–N": 1.933}, "band_gap_eV": {"HSE06": 4.361, "HSE06 with spin–orbit coupling": 4.36}, "HSE06_valleys_above_conduction_edge_eV": {"Γ": [0.0], "U": [1.36, 1.37, 1.37], "K": [1.76], "M": [2.31, 2.35, 2.35]}, "r2SCAN_splitting_of_top_two_valence_bands_by_strain_and_the_cells_low_symmetry_eV": 0.024, "structure_before_relaxing": {"cell_A": [[6.214, 0.0, 0.0], [-3.107, 5.381, 0.0], [0.0, 0.0, 10.22]], "symbols": ["Al", "N", "Al", "N", "Ga", "N", "Ga", "N", "Al", "N", "Al", "N", "Ga", "N", "Ga", "N", "Al", "N", "Ga", "N", "Al", "N", "Ga", "N", "Ga", "N", "Al", "N", "Ga", "N", "Al", "N"], "positions_A": [[0.0, 1.794, 1.278], [0.0, 1.794, 3.194], [1.554, 0.897, 3.833], [1.554, 0.897, 0.639], [0.0, 1.794, 6.388], [0.0, 1.794, 8.304], [1.554, 0.897, 8.943], [1.554, 0.897, 5.749], [-1.554, 4.485, 1.278], [-1.554, 4.485, 3.194], [0.0, 3.588, 3.833], [0.0, 3.588, 0.639], [-1.554, 4.485, 6.388], [-1.554, 4.485, 8.304], [0.0, 3.588, 8.943], [0.0, 3.588, 5.749], [3.107, 1.794, 1.278], [3.107, 1.794, 3.194], [4.66, 0.897, 3.833], [4.66, 0.897, 0.639], [3.107, 1.794, 6.388], [3.107, 1.794, 8.304], [4.66, 0.897, 8.943], [4.66, 0.897, 5.749], [1.554, 4.485, 1.278], [1.554, 4.485, 3.194], [3.107, 3.588, 3.833], [3.107, 3.588, 0.639], [1.554, 4.485, 6.388], [1.554, 4.485, 8.304], [3.107, 3.588, 8.943], [3.107, 3.588, 5.749]]}, "structure_after_relaxing": {"cell_A": [[6.214, 0.0, 0.0], [-3.107, 5.381, 0.0], [0.0, 0.0, 10.224]], "symbols": ["Al", "N", "Al", "N", "Ga", "N", "Ga", "N", "Al", "N", "Al", "N", "Ga", "N", "Ga", "N", "Al", "N", "Ga", "N", "Al", "N", "Ga", "N", "Ga", "N", "Al", "N", "Ga", "N", "Al", "N"], "positions_A": [[0.003, 1.792, 1.296], [0.033, 1.811, 3.184], [1.557, 0.897, 3.802], [1.555, 0.895, 0.707], [0.01, 1.795, 6.371], [0.005, 1.795, 8.309], [1.56, 0.899, 8.972], [1.592, 0.915, 5.699], [-1.561, 4.482, 1.293], [-1.559, 4.484, 3.195], [-0.007, 3.586, 3.803], [-0.036, 3.568, 0.695], [-1.556, 4.486, 6.371], [-1.588, 4.469, 8.321], [-0.005, 3.589, 8.973], [-0.002, 3.589, 5.687], [3.104, 1.801, 1.285], [3.073, 1.818, 3.169], [4.655, 0.905, 3.827], [4.659, 0.937, 0.687], [3.098, 1.799, 6.374], [3.1, 1.834, 8.271], [4.651, 0.904, 8.955], [4.625, 0.916, 5.771], [1.564, 4.479, 1.289], [1.558, 4.447, 3.233], [3.114, 3.582, 3.819], [3.146, 3.565, 0.623], [1.557, 4.474, 6.381], [1.586, 4.463, 8.337], [3.111, 3.58, 8.952], [3.11, 3.546, 5.706]]}}, "second_layer": {"material": "Al0.625Ga0.375N", "cell": "one special quasirandom structure of 32 atoms", "unstrained_a_by_Vegards_law_A": 3.132, "mean_strain_in_plane_percent": -0.8, "strain_along_growth_axis_percent": 0.57, "mean_tensile_stress_in_plane_GPa": -3.6, "mean_bond_lengths_A": {"Al–N": 1.885, "Ga–N": 1.934}, "band_gap_eV": {"HSE06": 4.684, "HSE06 with spin–orbit coupling": 4.683}, "HSE06_valleys_above_conduction_edge_eV": {"Γ": [0.0], "U": [1.2, 1.23, 1.2], "K": [1.53], "M": [2.11, 2.19, 2.11]}, "r2SCAN_splitting_of_top_two_valence_bands_by_strain_and_the_cells_low_symmetry_eV": 0.074, "structure_before_relaxing": {"cell_A": [[6.214, 0.0, 0.0], [-3.107, 5.381, 0.0], [0.0, 0.0, 10.147]], "symbols": ["Al", "N", "Al", "N", "Al", "N", "Ga", "N", "Al", "N", "Ga", "N", "Ga", "N", "Al", "N", "Al", "N", "Al", "N", "Al", "N", "Ga", "N", "Al", "N", "Ga", "N", "Ga", "N", "Al", "N"], "positions_A": [[0.0, 1.794, 1.268], [0.0, 1.794, 3.171], [1.554, 0.897, 3.805], [1.554, 0.897, 0.634], [0.0, 1.794, 6.342], [0.0, 1.794, 8.244], [1.554, 0.897, 8.878], [1.554, 0.897, 5.708], [-1.554, 4.485, 1.268], [-1.554, 4.485, 3.171], [0.0, 3.588, 3.805], [0.0, 3.588, 0.634], [-1.554, 4.485, 6.342], [-1.554, 4.485, 8.244], [0.0, 3.588, 8.878], [0.0, 3.588, 5.708], [3.107, 1.794, 1.268], [3.107, 1.794, 3.171], [4.66, 0.897, 3.805], [4.66, 0.897, 0.634], [3.107, 1.794, 6.342], [3.107, 1.794, 8.244], [4.66, 0.897, 8.878], [4.66, 0.897, 5.708], [1.554, 4.485, 1.268], [1.554, 4.485, 3.171], [3.107, 3.588, 3.805], [3.107, 3.588, 0.634], [1.554, 4.485, 6.342], [1.554, 4.485, 8.244], [3.107, 3.588, 8.878], [3.107, 3.588, 5.708]]}, "structure_after_relaxing": {"cell_A": [[6.214, 0.0, 0.0], [-3.107, 5.381, 0.0], [0.0, 0.0, 10.156]], "symbols": ["Al", "N", "Al", "N", "Al", "N", "Ga", "N", "Al", "N", "Ga", "N", "Ga", "N", "Al", "N", "Al", "N", "Al", "N", "Al", "N", "Ga", "N", "Al", "N", "Ga", "N", "Ga", "N", "Al", "N"], "positions_A": [[0.0, 1.794, 1.275], [0.0, 1.754, 3.164], [1.554, 0.899, 3.788], [1.554, 0.902, 0.691], [-0.0, 1.788, 6.326], [-0.0, 1.832, 8.218], [1.553, 0.908, 8.897], [1.554, 0.933, 5.694], [-1.554, 4.481, 1.248], [-1.554, 4.525, 3.136], [-0.0, 3.588, 3.787], [0.0, 3.579, 0.646], [-1.553, 4.49, 6.359], [-1.554, 4.448, 8.313], [0.0, 3.579, 8.901], [0.0, 3.553, 5.726], [3.107, 1.794, 1.275], [3.107, 1.754, 3.164], [4.66, 0.899, 3.788], [4.66, 0.902, 0.691], [3.107, 1.788, 6.326], [3.107, 1.832, 8.218], [4.66, 0.908, 8.897], [4.66, 0.933, 5.694], [1.554, 4.481, 1.248], [1.554, 4.525, 3.136], [3.107, 3.588, 3.787], [3.107, 3.579, 0.646], [1.554, 4.49, 6.359], [1.554, 4.448, 8.313], [3.107, 3.579, 8.901], [3.107, 3.553, 5.726]]}}, "superlattice_before_relaxing": {"cell_A": [[6.214, 0.0, 0.0], [-3.107, 5.381, 0.0], [0.0, 0.0, 30.57]], "symbols": ["Al", "N", "Al", "N", "Ga", "N", "Ga", "N", "Al", "N", "Al", "N", "Ga", "N", "Ga", "N", "Al", "N", "Ga", "N", "Al", "N", "Ga", "N", "Ga", "N", "Al", "N", "Ga", "N", "Al", "N", "Al", "N", "Al", "N", "Al", "N", "Al", "N", "Al", "N", "Ga", "N", "Ga", "N", "Al", "N", "Al", "N", "Al", "N", "Al", "N", "Ga", "N", "Al", "N", "Ga", "N", "Ga", "N", "Al", "N", "Al", "N", "Al", "N", "Al", "N", "Ga", "N", "Al", "N", "Ga", "N", "Ga", "N", "Al", "N", "Al", "N", "Al", "N", "Al", "N", "Ga", "N", "Al", "N", "Al", "N", "Al", "N", "Ga", "N"], "positions_A": [[0.003, 1.792, 1.296], [0.033, 1.811, 3.184], [1.557, 0.897, 3.802], [1.555, 0.895, 0.707], [0.01, 1.795, 6.371], [0.005, 1.795, 8.309], [1.56, 0.899, 8.972], [1.592, 0.915, 5.699], [-1.561, 4.482, 1.293], [-1.559, 4.484, 3.195], [-0.007, 3.586, 3.803], [-0.036, 3.568, 0.695], [-1.556, 4.486, 6.371], [-1.588, 4.469, 8.321], [-0.005, 3.589, 8.973], [-0.002, 3.589, 5.687], [3.104, 1.801, 1.285], [3.073, 1.818, 3.169], [4.655, 0.905, 3.827], [4.659, 0.937, 0.687], [3.098, 1.799, 6.374], [3.1, 1.834, 8.271], [4.651, 0.904, 8.955], [4.625, 0.916, 5.771], [1.564, 4.479, 1.289], [1.558, 4.447, 3.233], [3.114, 3.582, 3.819], [3.146, 3.565, 0.623], [1.557, 4.474, 6.381], [1.586, 4.463, 8.337], [3.111, 3.58, 8.952], [3.11, 3.546, 5.706], [0.003, 1.792, 11.52], [0.033, 1.811, 13.408], [1.557, 0.897, 14.026], [1.555, 0.895, 10.931], [-1.561, 4.482, 11.517], [-1.559, 4.484, 13.419], [-0.007, 3.586, 14.027], [-0.036, 3.568, 10.919], [3.104, 1.801, 11.509], [3.073, 1.818, 13.393], [4.655, 0.905, 14.051], [4.659, 0.937, 10.911], [1.564, 4.479, 11.513], [1.558, 4.447, 13.457], [3.114, 3.582, 14.043], [3.146, 3.565, 10.847], [0.0, 1.794, 16.61], [0.0, 1.754, 18.5], [1.554, 0.899, 19.124], [1.554, 0.902, 16.027], [0.0, 1.788, 21.662], [0.0, 1.832, 23.554], [1.553, 0.908, 24.233], [1.554, 0.933, 21.029], [-1.554, 4.481, 16.584], [-1.554, 4.525, 18.472], [-0.0, 3.588, 19.123], [-0.0, 3.579, 15.982], [-1.553, 4.49, 21.695], [-1.554, 4.448, 23.649], [-0.0, 3.579, 24.237], [0.0, 3.553, 21.062], [3.107, 1.794, 16.61], [3.107, 1.754, 18.5], [4.66, 0.899, 19.124], [4.66, 0.902, 16.027], [3.107, 1.788, 21.662], [3.107, 1.832, 23.554], [4.66, 0.908, 24.233], [4.66, 0.933, 21.029], [1.554, 4.481, 16.584], [1.554, 4.525, 18.472], [3.107, 3.588, 19.123], [3.107, 3.579, 15.982], [1.554, 4.49, 21.695], [1.554, 4.448, 23.649], [3.107, 3.579, 24.237], [3.107, 3.553, 21.062], [0.0, 1.794, 26.766], [0.0, 1.754, 28.656], [1.554, 0.899, 29.28], [1.554, 0.902, 26.182], [-1.554, 4.481, 26.739], [-1.554, 4.525, 28.628], [-0.0, 3.588, 29.279], [-0.0, 3.579, 26.138], [3.107, 1.794, 26.766], [3.107, 1.754, 28.656], [4.66, 0.899, 29.28], [4.66, 0.902, 26.182], [1.554, 4.481, 26.739], [1.554, 4.525, 28.628], [3.107, 3.588, 29.279], [3.107, 3.579, 26.138]]}, "superlattice_after_relaxing": {"cell_A": [[6.214, 0.0, 0.0], [-3.107, 5.381, 0.0], [0.0, 0.0, 30.57]], "symbols": ["Al", "N", "Al", "N", "Ga", "N", "Ga", "N", "Al", "N", "Al", "N", "Ga", "N", "Ga", "N", "Al", "N", "Ga", "N", "Al", "N", "Ga", "N", "Ga", "N", "Al", "N", "Ga", "N", "Al", "N", "Al", "N", "Al", "N", "Al", "N", "Al", "N", "Al", "N", "Ga", "N", "Ga", "N", "Al", "N", "Al", "N", "Al", "N", "Al", "N", "Ga", "N", "Al", "N", "Ga", "N", "Ga", "N", "Al", "N", "Al", "N", "Al", "N", "Al", "N", "Ga", "N", "Al", "N", "Ga", "N", "Ga", "N", "Al", "N", "Al", "N", "Al", "N", "Al", "N", "Ga", "N", "Al", "N", "Al", "N", "Al", "N", "Ga", "N"], "positions_A": [[0.003, 1.786, 1.264], [0.034, 1.808, 3.163], [1.557, 0.898, 3.796], [1.553, 0.893, 0.638], [0.011, 1.794, 6.369], [0.005, 1.793, 8.314], [1.562, 0.897, 8.978], [1.592, 0.915, 5.696], [-1.555, 4.494, 1.283], [-1.555, 4.488, 3.188], [-0.007, 3.584, 3.793], [-0.037, 3.57, 0.682], [-1.556, 4.484, 6.365], [-1.588, 4.468, 8.324], [-0.005, 3.589, 8.977], [-0.001, 3.586, 5.683], [3.103, 1.788, 1.258], [3.072, 1.81, 3.152], [4.656, 0.906, 3.818], [4.661, 0.936, 0.625], [3.099, 1.799, 6.372], [3.101, 1.835, 8.277], [4.652, 0.903, 8.965], [4.626, 0.916, 5.768], [1.555, 4.491, 1.282], [1.555, 4.45, 3.228], [3.114, 3.58, 3.8], [3.144, 3.571, 0.677], [1.558, 4.473, 6.376], [1.587, 4.463, 8.341], [3.111, 3.58, 8.962], [3.11, 3.543, 5.696], [0.004, 1.794, 11.534], [0.034, 1.815, 13.427], [1.554, 0.898, 14.052], [1.556, 0.894, 10.947], [-1.559, 4.481, 11.536], [-1.557, 4.482, 13.446], [-0.007, 3.584, 14.067], [-0.036, 3.569, 10.931], [3.104, 1.801, 11.529], [3.072, 1.82, 13.423], [4.66, 0.907, 14.069], [4.659, 0.936, 10.93], [1.562, 4.477, 11.533], [1.556, 4.444, 13.484], [3.114, 3.584, 14.074], [3.146, 3.565, 10.865], [0.007, 1.792, 16.583], [0.003, 1.754, 18.479], [1.553, 0.901, 19.116], [1.554, 0.899, 15.952], [-0.001, 1.788, 21.658], [-0.001, 1.832, 23.555], [1.553, 0.908, 24.238], [1.553, 0.933, 21.024], [-1.553, 4.49, 16.567], [-1.553, 4.53, 18.457], [-0.001, 3.588, 19.11], [-0.003, 3.584, 15.969], [-1.554, 4.49, 21.693], [-1.554, 4.447, 23.651], [0.0, 3.578, 24.242], [-0.001, 3.553, 21.054], [3.1, 1.791, 16.586], [3.103, 1.754, 18.481], [4.661, 0.901, 19.108], [4.66, 0.902, 16.018], [3.108, 1.788, 21.658], [3.107, 1.832, 23.555], [4.66, 0.907, 24.24], [4.66, 0.934, 21.02], [1.553, 4.482, 16.572], [1.553, 4.525, 18.461], [3.108, 3.588, 19.109], [3.109, 3.583, 15.973], [1.553, 4.491, 21.691], [1.553, 4.448, 23.65], [3.106, 3.578, 24.243], [3.107, 3.553, 21.054], [0.001, 1.794, 26.779], [0.002, 1.755, 28.671], [1.553, 0.895, 29.298], [1.553, 0.903, 26.19], [-1.553, 4.481, 26.747], [-1.553, 4.524, 28.634], [-0.004, 3.587, 29.301], [0.001, 3.578, 26.146], [3.106, 1.794, 26.779], [3.105, 1.754, 28.671], [4.661, 0.9, 29.293], [4.66, 0.902, 26.194], [1.553, 4.48, 26.753], [1.553, 4.521, 28.647], [3.111, 3.588, 29.298], [3.106, 3.578, 26.146]]}, "run_times": ["r²SCAN+rVV10 relaxation of a strained layer in VASP, 2 runs (32 atoms): 979 to 1,140 s each on 16 vCPUs (AMD EPYC, Intel Xeon).", "r²SCAN and HSE06 levels of a strained layer in VASP, 2 runs (32 atoms): 1,075 to 2,329 s each on 16 vCPUs (AMD EPYC, Intel Xeon).", "r²SCAN levels of a strained layer, without and with spin–orbit coupling, in VASP, 2 runs (32 atoms): 483 to 674 s each on 16 vCPUs (AMD EPYC).", "r²SCAN relaxation of the superlattice in VASP, 2 runs (96 atoms): 835 to 1,268 s each on 60 vCPUs (AMD EPYC, Intel Xeon)."]}